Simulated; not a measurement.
{"formula": "CuHPO3·2H2O", "space_group": "P2_1/c", "property": "refractive index and optical absorption", "method": {"name": "r²SCAN+rVV10 by independent particles, moved to HSE06's gap, without excitons, local fields, phonons or spin–orbit coupling", "program": "dft", "known_error": "We have no test on magnets, and in our tests on 54 other crystals with direct gaps over 1.2 eV, it missed the refractive index measured below the gap by 3% on average."}, "notes": ["The onsets share the error of HSE06's gap. In our tests on nine magnetic oxides of copper, HSE06's gap was always wider than the measured one, by 1.4 eV on average.", "Coordinates of k are in the reciprocal axes of the conventional cell.", "The remaining notes are on the crystal's structure and ground state.", "r²SCAN binds monovalent Cu in oxides too weakly against divalent Cu and the metal, by about 0.1 eV for each Cu atom in our test against measurement. So it makes Cu₂O unstable against CuO and Cu, though the real one is stable.", "Without a U, the gap in r²SCAN+rVV10 of a compound with moments on an open d shell can be several times too narrow.", "r²SCAN+rVV10 can choose the wrong magnetic order, or give one to a crystal that really has none."], "caution": "Some of these results are doubtful; see the notes after them.", "values": {"refractive_index_at_long_wavelengths": 1.62, "electronic_permittivity": 2.62, "refractive_index_at_589_nm": 1.64, "refractive_index_at_589_nm_by_polarisation": {"at 42° from a": 1.61, "along b": 1.63, "at 21° from c": 1.68}, "birefringence_at_long_wavelengths": 0.058, "birefringence_at_589_nm": 0.069, "abbe_number": 46, "onset_of_direct_absorption_at_1_per_μm_eV": 4.41, "onset_above_band_gap_eV": 0.01, "onset_of_direct_absorption_at_10_per_μm_eV": 4.94, "direct_absorption_at_589_nm_per_μm": 0, "efficiency_of_an_ideal_solar_cell_0.5_μm_thick_by_direct_absorption_percent": 0.0}, "structure": {"cell": {"a": 7.062, "b": 7.198, "c": 8.766, "beta": 110.49}, "sites": [["Cu", "4e", 0.2276, 0.0314, 0.0844], ["H", "4e", 0.1275, 0.5541, 0.9271], ["H", "4e", 0.284, 0.2491, 0.3812], ["H", "4e", 0.3607, 0.5549, 0.2553], ["H", "4e", 0.4182, 0.0816, 0.6413], ["H", "4e", 0.5025, 0.1982, 0.01], ["P", "4e", 0.0859, 0.7126, 0.828], ["O", "4e", 0.0996, 0.6631, 0.6631], ["O", "4e", 0.1303, 0.2255, 0.1963], ["O", "4e", 0.2462, 0.6393, 0.4131], ["O", "4e", 0.3616, 0.2274, -0.0012], ["O", "4e", 0.4685, 0.5236, 0.2147]], "relaxed_in": "r²SCAN+rVV10", "starting_structure": "a measured one from the Crystallography Open Database"}, "ground_state": {"method": "r²SCAN+rVV10", "program": "dft", "energy_above_hull_meV_per_atom": 117, "magnetic_order": "antiferromagnetic"}, "notes_on_the_results": {"notes": ["Every transition is moved up by 2.80 eV, which makes the least direct gap 4.40 eV, as in HSE06. That is also its band gap.", "The transition across r²SCAN+rVV10's least direct gap, at the zone-boundary point k = (0, 0.5, 0), is forbidden or nearly so: its Kane energy 2|p|²/m is under 0.01 eV. No transition at that point up to 3.0 eV higher has a mean Kane energy of 1 eV.", "The polarisations' onsets lie close together: their spread, from where one reaches 1 per μm to where all do, is 0.03 eV.", "Up to 11 eV, the mean ε₂, smoothed by 0.1 eV, has 5 peaks, of which the lowest in energy and the most prominent are 0.27 at 4.5 eV, 1.4 at 5.0 eV, 0.75 at 7.2 eV and 0.49 at 8.4 eV.", "The shift exceeds the gap that it corrects, so the strength of the absorption near the edge is uncertain. Where that absorption is strong, the index is uncertain too, even at long wavelengths. In a magnet one shift for all transitions is crude, and those within an ion's own shell, which colour many such crystals, are missing. Local fields would lower the index and the absorption most for light polarised perpendicular to its layers. In our tests on four layered semiconductors, that index less the one within the layers was 0.2 to 0.6 too high, so a large birefringence may be half the real one, and a small one many times too small or of the wrong sign."]}, "run_times": {"this_property": ["HSE06 single point with band energies (48 atoms, 3×3×3 k-mesh, bands at 7 k-points, spin-polarised): 2.9 min on 16 vCPUs (Intel Xeon).", "r²SCAN+rVV10 single point with independent-particle optics (48 atoms, 96 k-points, 48-point k-mesh for the optics, 226 bands, k·p interpolation between the k-points, spin-polarised): 3.3 min on 16 vCPUs (Intel Xeon).", "r²SCAN+rVV10 single point with independent-particle optics (48 atoms, 96 k-points, 1 k-point for the optics, 61 empty bands, spin-polarised): 3.9 min on 16 vCPUs (Intel Xeon).", "Together these used 2.7 vCPU-hours."]}}